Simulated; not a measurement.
{"formula": "BaZn2(BO3)2", "space_group": "P2_12_12_1", "property": "lattice thermal conductivity", "of": {"temperature_K": 300}, "method": {"name": "the phonons' Boltzmann equation with three-phonon, four-phonon and isotope scattering, and wave-like tunnelling between branches, on forces from r²SCAN", "program": "The DFT code, and phono3py 4.13, with our own scripts for the force constants, the four-phonon rates and the isotopes' scattering", "known_error": "In our test of r²SCAN near 300 K on 44 crystals that are bonded in three dimensions, it lay typically 13% above single crystals' measured values and 50% above polycrystals', and one in ten was off by a factor of 2. Our first tests had four-phonon rates from the quartic constants alone. With this record's method, on r²SCAN's or r²SCAN+rVV10's forces from the DFT code, 68 crystals' conductivities near 300 K lay a median of 12% above their measured values, and missed them by a factor of 1.3 on average. Most of those have no molecular ion."}, "notes": ["The conductivity is a mean over directions, for the perfect lattice as it is at 0 K, whether or not that survives to this temperature.", "The force constants were fitted to the forces in 70 randomly displaced supercells, with Born charges found by perturbation theory with r²SCAN.", "The strongest bonds set the cubic forces' share, which says little of a loosely held atom.", "The carriers' medians are weighted by the heat that each mode carries, and that of the free path needn't be the product of the other two. These medians follow whichever modes still carry the heat, so more scattering can raise them.", "Branches are counted from the lowest at each wavevector.", "The phonons' mesh has 105 wavevectors, and a listed mode's share of the heat is that of all its equivalent wavevectors together. The modes nearest Γ also stand for the longer waves that the mesh misses, so their shares, and those of the lowest frequencies, depend on the mesh.", "Tunnelling between branches is in the conductivity, and is left out of the shares of the heat and of the medians.", "An element's sites are numbered in the order in which the structure lists them.", "Wavevectors q are in the reciprocal axes of the conventional cell.", "The remaining notes are on the crystal's structure and ground state.", "The gap in r²SCAN is typically 20 to 30% too narrow, by our tests."], "structure": {"cell": {"a": 4.922, "b": 9.307, "c": 12.131}, "sites": [["Ba", "4a", 0.0306, 0.1047, 0.271], ["Zn", "4a", 0.0473, 0.1302, 0.6052], ["Zn", "4a", 0.0497, 0.3417, 0.0314], ["B", "4a", 0.0303, 0.166, 0.8337], ["B", "4a", 0.0598, 0.4105, 0.5067], ["O", "4a", 0.0372, 0.8342, 0.9054], ["O", "4a", 0.0867, 0.9386, 0.0861], ["O", "4a", 0.0997, 0.5932, 0.748], ["O", "4a", 0.1219, 0.7495, 0.5926], ["O", "4a", 0.1692, 0.5394, 0.0128], ["O", "4a", 0.1922, 0.8335, 0.3425]], "relaxed_in": "r²SCAN", "starting_structure": "a measured one from the Crystallography Open Database"}, "values": {"conductivity_W_per_m_K": 1.1, "conductivity_by_axis_W_per_m_K": {"a": 1.1, "b": 1.0, "c": 1.1}, "isotopically_pure_conductivity_W_per_m_K": 1.1, "conductivity_in_100_nm_grains_W_per_m_K": 0.94, "conductivity_by_axis_within_one_100_nm_grain_W_per_m_K": {"a": 1.0, "b": 0.87, "c": 0.94}, "frequency_below_which_heat_is_carried_in_100_nm_grains_cm-1": {"50%": 45, "90%": 132}, "percent_of_heat_by_the_lowest_three_branches_in_100_nm_grains": 52, "lattice_thermal_diffusivity_mm2_per_s": 0.48, "isochoric_heat_capacity_MJ_per_m3_K": 2.22, "heat_carriers": {"median_free_path_nm": null, "median_speed_km_per_s": 2.0, "median_lifetime_ps": null, "percent_of_heat_capacity_that_carries_half_the_heat": null}, "frequency_below_which_heat_is_carried_cm-1": {"50%": 37, "90%": 124}, "percent_of_heat_by_frequency_cm-1": {"0 to 20": 7, "20 to 40": 46, "40 to 60": 19, "60 to 80": 8, "80 to 100": 6, "100 to 120": 4, "120 to 140": 4, "140 to 160": 2, "160 to 180": 1, "over 180": 4}, "percent_of_heat_by_branch": {"1": 24, "2": 27, "3": 8, "4": 6, "5": 4, "6": 3, "7 to 132": 29}, "modes_that_carry_the_most_heat": [{"branch": 2, "at": "q = (0, 1/5, 0)", "equivalent_wavevectors": 2, "frequency_cm-1": 20, "speed_km_per_s": 2.7, "lifetime_ps": null, "percent_of_heat": null}, {"branch": 2, "at": "q = (0, 0, 1/3)", "equivalent_wavevectors": 2, "frequency_cm-1": 25, "speed_km_per_s": 2.6, "lifetime_ps": null, "percent_of_heat": null}, {"branch": 3, "at": "q = (0, 1/5, 0)", "equivalent_wavevectors": 2, "frequency_cm-1": 28, "speed_km_per_s": 3.6, "lifetime_ps": null, "percent_of_heat": null}, {"branch": 1, "at": "q = (0, 1/5, 1/3)", "equivalent_wavevectors": 4, "frequency_cm-1": 20, "speed_km_per_s": 2.3, "lifetime_ps": null, "percent_of_heat": null}, {"branch": 4, "at": "q = (1/7, 0, 0)", "equivalent_wavevectors": 2, "frequency_cm-1": 53, "speed_km_per_s": 4.2, "lifetime_ps": null, "percent_of_heat": null}, {"branch": 2, "at": "q = (1/7, 1/5, 0)", "equivalent_wavevectors": 4, "frequency_cm-1": 29, "speed_km_per_s": 2.4, "lifetime_ps": null, "percent_of_heat": null}, {"branch": 1, "at": "q = (0, 1/5, 0)", "equivalent_wavevectors": 2, "frequency_cm-1": 16, "speed_km_per_s": 2.1, "lifetime_ps": null, "percent_of_heat": null}, {"branch": 2, "at": "q = (0, 1/5, 1/3)", "equivalent_wavevectors": 4, "frequency_cm-1": 27, "speed_km_per_s": 2.3, "lifetime_ps": null, "percent_of_heat": null}], "heat_capacity_weighted_anharmonic_linewidth_percent_of_frequency": 3.2, "cubic_forces_at_classical_thermal_displacements_percent_of_harmonic": 15, "four_phonon_percent_of_heat_carrying_phonons_scattering": 15, "tunnelling_percent_of_conductivity": 33}, "ground_state": {"method": "r²SCAN", "program": "dft", "energy_above_hull_meV_per_atom": 5, "magnetic_order": "none"}, "notes_on_the_results": {"notes": ["The isotopes' scattering is by Tamura's formula, with each atom's density of modes from our own sum over 7,575 wavevectors, in place of phono3py's widths.", "The four-phonon rates are our own sum of the golden rule. Beside the quartic constants, their amplitude has the cubic ones in second order, which cancel much of the quartic term where stiff bonds swing.", "Resonances, which the three-phonon rates already count, are subtracted from the four-phonon ones, and a rate that then falls below zero is set to zero.", "The conductivity along c may not be converged, since the mesh of phonons has no more wavevectors along c than the coarser one that checks it.", "In a piezoelectric crystal single modes' lifetimes are sensitive to the dynamical quadrupoles, which are left out. So the listed modes have no lifetimes or shares of the heat, and only the speed is given for the carriers.", "The conductivity would be 12% higher without four-phonon scattering, and unchanged in the relaxation-time approximation.", "Our own correction for the longest sound waves, which phono3py's mesh samples poorly, gives 13% of the conductivity.", "The grains' walls are taken to scatter every phonon. The conductivity in grains includes 0.35 W/(m K) of tunnelling, which was calculated again with the walls' scattering added to the modes' widths. The values by axis within one grain include tunnelling.", "Tunnelling isn't calculated again for the mean values without four-phonon scattering and with one isotope of each element, but is held at 0.35 W/(m K).", "By the fitted force constants, the lowest optical mode at Γ is 49 cm⁻¹, with 49% of its kinetic energy on Ba, 30% on O (13% on O2) and 18% on Zn; and the lowest mode of the waves that double the cell, at q = (0, 0, 1/2), is 32 cm⁻¹, moving the atoms mostly along a, with 39% of its kinetic energy on Ba, 31% on Zn (16% on Zn1 and 15% on Zn2) and 26% on O. Under 40 cm⁻¹ the fit can be off by tens of cm⁻¹, and can hide a weak instability. A mode can be low because its atoms are heavy, so these shares needn't show which atom is held most loosely.", "A separate calculation of its harmonic spectrum, by frozen waves, found no imaginary mode at its own wavevectors."]}, "run_times": {"this_property": ["Drawing of randomly displaced supercells: 6 s on 4 vCPUs (Intel Xeon).", "r²SCAN single point, 74 runs: from 9 s (132 atoms, 2 k-points) to 52 s (220 atoms, 4 k-points) on 16 vCPUs, summing to 26 min.", "r²SCAN DFPT permittivity and Born charges with their ground state (44 atoms, 16 k-points, further k-points of its own for the field's response): 36 s on 16 vCPUs (AMD EPYC).", "phono3py and our own script, phonon Boltzmann transport with three-phonon scattering and randomly sampled four-phonon processes, after a fit of force constants to given forces (44 atoms, 105 three-phonon q-points): 24 min on 16 vCPUs (AMD EPYC).", "Together these used 14 vCPU-hours."]}}